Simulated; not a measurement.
{"material": "amorphous Si₅₁B₂₇Ca₂₂ oxide", "nominal_atomic_percent": {"B": 10.21, "Ca": 8.32, "O": 62.19, "Si": 19.28}, "how_its_cells_were_made": "The learned potential PET-MAD-S 1.6 cooled 6 melts of about 98 atoms (starting temperature 3900 to 4300 K) at 110 to 120 K/ps, with its pressure corrected to DFT's, to 45% of their starting temperature, and then to 300 K in a few ps. VASP, in r²SCAN+rVV10 without spin, then relaxed each glass's atoms and volume at 0 K. Springs kept the hot anions from pairing. So fast a quench leaves more disorder than a real glass has, and the composition may really crystallise or unmix.", "caution": "Some of these results are doubtful; see the notes after them.", "cell": "Number 3 of 6. One cell's values scatter about the glass's.", "atoms_in_the_cell": {"B": 10, "Ca": 9, "O": 62, "Si": 19}, "structure": {"method": "A learned potential's quench, last relaxed in r²SCAN+rVV10 by our DFT code.", "cubic_cell_side_angstrom": 11.029, "positions_angstrom": {"B": [[7.85, 2.04, 4.74], [5.27, 6.03, 3.0], [5.18, 8.04, 10.68], [3.48, 0.22, 8.53], [7.93, 1.7, 8.19], [10.22, 7.53, 6.83], [0.03, 1.39, 8.19], [0.09, 3.55, 9.4], [3.79, 7.32, 1.41], [8.05, 6.13, 6.89]], "Ca": [[2.64, 5.44, 8.0], [6.61, 1.54, 2.12], [9.23, 4.72, 4.13], [8.7, 3.25, 10.67], [6.19, 4.02, 6.91], [2.08, 8.63, 10.58], [4.63, 2.95, 10.83], [10.83, 5.66, 1.22], [8.75, 9.43, 8.03]], "O": [[0.2, 5.93, 3.37], [4.0, 8.84, 4.35], [8.8, 4.79, 1.63], [10.87, 2.04, 7.01], [4.56, 10.98, 5.83], [6.59, 3.5, 0.91], [10.63, 8.31, 7.82], [0.44, 4.24, 8.24], [4.69, 9.39, 10.51], [7.24, 5.57, 10.75], [3.57, 3.12, 1.66], [4.78, 0.42, 8.89], [4.17, 6.34, 2.24], [8.48, 0.62, 7.89], [2.32, 6.21, 5.23], [2.31, 10.52, 3.19], [2.85, 10.05, 8.78], [6.48, 5.74, 2.45], [1.49, 0.48, 5.57], [7.91, 5.21, 5.95], [8.68, 7.89, 1.29], [4.24, 8.62, 6.99], [1.76, 9.25, 6.61], [10.81, 4.18, 10.53], [4.26, 5.16, 6.54], [5.81, 7.48, 9.51], [7.05, 10.46, 9.88], [8.78, 7.3, 6.83], [10.86, 0.32, 3.59], [6.08, 7.95, 0.78], [5.08, 6.0, 4.34], [4.54, 2.35, 6.33], [9.44, 9.83, 10.6], [7.88, 2.82, 3.67], [0.35, 0.06, 8.13], [3.34, 4.12, 4.13], [2.43, 7.53, 8.64], [6.4, 9.13, 5.62], [10.31, 10.22, 5.95], [1.94, 2.03, 3.48], [4.62, 1.87, 3.77], [8.52, 7.63, 9.73], [1.39, 8.19, 3.92], [7.49, 10.17, 1.38], [10.84, 4.22, 5.54], [7.34, 5.89, 8.12], [6.33, 0.13, 4.0], [5.34, 0.87, 0.33], [2.76, 1.21, 7.97], [10.91, 7.02, 5.76], [8.91, 1.26, 5.14], [3.93, 7.24, 0.04], [6.73, 2.01, 5.6], [2.13, 3.37, 6.65], [3.86, 3.51, 8.68], [10.97, 2.14, 9.36], [7.47, 2.81, 8.6], [3.04, 8.4, 1.87], [11.0, 7.66, 0.03], [8.64, 9.89, 4.13], [6.76, 8.51, 3.18], [8.46, 1.26, 0.35]], "Si": [[7.24, 4.93, 1.27], [4.77, 9.38, 5.68], [3.38, 2.63, 7.41], [7.24, 8.58, 1.65], [9.7, 10.99, 4.66], [7.19, 6.66, 9.56], [5.46, 10.78, 10.24], [7.04, 9.73, 4.23], [2.69, 8.97, 3.4], [1.41, 0.61, 3.95], [3.73, 5.37, 5.06], [2.81, 8.77, 7.73], [0.74, 10.5, 6.62], [0.49, 3.49, 6.71], [3.36, 2.81, 3.19], [5.27, 1.29, 5.17], [0.91, 6.74, 4.55], [9.51, 8.21, 10.93], [8.18, 10.79, 0.02]]}}, "density": {"method": "The volume that VASP's r²SCAN+rVV10 gave after the learned potential's quench.", "known_error": "It was 4% from the measured density (root mean square) in 45 oxide glasses and dense films.", "g_per_cm3": 2.47}, "thermal_conductivity": {"method": "Calculated by the harmonic theory of Allen and Feldman, in r²SCAN+rVV10 without spin, by our plane-wave PAW DFT code. That relaxed the cell's atoms again at its volume, to 0.003 eV/Å, and found its force constants by perturbation theory, at 500 eV and Γ. They were interpolated to 4×4×4 wavevectors, with the long-ranged forces of the Born charges. A mode's diffusivity sums its couplings to the others by the heat flux, and we gave that sum's delta function a Gaussian's standard deviation of 1.5 meV, which is four spacings of the lower half of the modes. The modes have Bose–Einstein statistics, and the structure is frozen at every temperature. Anharmonicity, the long free paths of sound waves, any electrons' heat and a film's interfaces are left out.", "known_error": "It usually reads low, and it failed its check on films. For about 55 bulk oxide glasses at room temperature, it gave a median 0.8 of the measured value, and 0.65 to 1.1 for eight in ten. About a quarter of those were measured as diffusivities, which we multiplied by our own heat capacities. For 19 oxide and nitride films the median was 0.8 too, but that range was 0.5 to 1.6, and it predicted the changes between one laboratory's films no better than assuming none. In–Zn and In–Ga–Zn oxides read 0.45 to 0.75, and no oxide of Hf or Zr could be checked. Other temperatures are nearly unchecked, and the cold values can be much lower still, as Si₃N₄'s was at 100 K.", "at_300_k_w_per_m_k": 0.695, "along_x_y_and_z_at_300_k_w_per_m_k": [0.744, 0.704, 0.638], "by_temperature_w_per_m_k": {"100 K": 0.382, "150 K": 0.508, "200 K": 0.592, "250 K": 0.651, "300 K": 0.695, "400 K": 0.757, "500 K": 0.796, "600 K": 0.823}}, "dielectric_response": {"method": "Perturbation theory in r²SCAN+rVV10 by our DFT code, on a shifted 2×2×2 mesh, with the ions' part from the harmonic modes at Γ. One soft mode can dominate that part in a cell.", "known_error": "These weren't themselves checked against measurements. In 356 oxide cells both constants were a median 2% above those of a method in VASP, whose static constant erred by about 25% against measured oxides. That one was 1.6 to 1.8 times too high for five of nine films with much La or Zr, and only 0.4 to 0.6 of the four highest measured constants, those of Nb₂O₅, SrTa₂O₆, LaLuO₃ and a bismuth borate.", "electronic_dielectric_constant": 2.42, "static_dielectric_constant": 6.1, "mean_born_charges_e": {"B": 2.14, "Ca": 2.36, "O": -1.66, "Si": 3.17}}, "notes_on_the_results": {"caution": ["In this cell, as last relaxed in r²SCAN+rVV10 by our DFT code, boron has only two neighbours within 2 Å at 1 of 10 sites. The learned potential's fast quench often leaves such atoms, which a real glass needn't have. In r²SCAN+rVV10, cells with them typically have a harmonic mode at 1,800 to 2,100 cm⁻¹, which cells without them lack."]}, "run_times": ["r²SCAN+rVV10 relaxation, perturbation theory with a field and Allen–Feldman sums in our DFT code (100 atoms): 432 s on 16 vCPUs (AMD EPYC)."]}